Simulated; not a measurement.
{"formula": "C5H6FN3O3", "space_group": "P2_1/m", "property": "band gap under pressure", "method": {"name": "r²SCAN+rVV10, from cells of slightly less and more volume with the shape and atoms relaxed, at 0 K", "program": "dft", "known_error": "In our tests of r²SCAN on nine mostly stiff crystals without moments, the gap's dE/d ln V was on average 1.0 eV from the measured one and its dE/dP 7 meV per GPa, though a soft crystal's error per GPa can be many times that."}, "notes": ["Its molecules, chains or layers are only weakly bound to one another, so the modulus, and any slope per GPa, is rough.", "The remaining notes are on the crystal's structure and ground state.", "In a crystal of molecules, the gap in r²SCAN+rVV10 was typically 35 to 45% narrower than by G₀W₀ in our tests."], "caution": "Some of these results are doubtful; see the notes after them.", "values": {"gap_slope_with_pressure_meV_per_GPa": -82.7, "gap_slope_with_log_volume_eV": 1.21, "least_direct_gap_slope_with_log_volume_eV": 0.54, "hydrostatic_bulk_modulus_GPa": 14.6}, "structure": {"cell": {"a": 6.788, "b": 5.876, "c": 8.326, "beta": 91.46}, "sites": [["C", "2e", 0.001, 0.25, 0.0145], ["C", "2e", 0.0101, 0.25, 0.3473], ["C", "2e", 0.1792, 0.25, 0.2657], ["C", "2e", 0.4815, 0.25, 0.7646], ["C", "2e", 0.821, 0.25, 0.2662], ["H", "2e", 0.3006, 0.25, 0.0352], ["H", "2e", 0.3242, 0.25, 0.3228], ["H", "2e", 0.3381, 0.25, 0.7008], ["H", "2e", 0.6319, 0.25, 0.5531], ["H", "2e", 0.7009, 0.25, 0.034], ["H", "2e", 0.7748, 0.25, 0.7324], ["O", "2e", 0.49, 0.25, 0.9146], ["O", "2e", 0.6594, 0.25, 0.332], ["O", "2e", 0.999, 0.25, 0.8662], ["N", "2e", 0.1732, 0.25, 0.1025], ["N", "2e", 0.6393, 0.25, 0.6757], ["N", "2e", 0.8319, 0.25, 0.1012], ["F", "2e", 0.0133, 0.25, 0.5087]], "relaxed_in": "r²SCAN+rVV10", "starting_structure": "a measured one from the Crystallography Open Database"}, "ground_state": {"method": "r²SCAN+rVV10", "program": "dft", "energy_above_hull_meV_per_atom": 162, "band_gap_eV": 3.52, "magnetic_order": "none"}, "notes_on_the_results": {"notes": ["With 2% less and more volume (steps of 0.02 in ln V), and the shape and atoms relaxed, the pressure changes by +0.31 and −0.27 GPa, which is a bulk modulus of 14.6 GPa. Each 1% of volume changes a by 0.21%, b by 0.56% and c by 0.22%, and the angles too.", "The r²SCAN+rVV10 gap changes by −25 meV when squeezed and by +24 meV when stretched, so dE/d ln V is 1.21 eV and dE/dP is −82.7 meV per GPa.", "The least direct gap changes by −11 meV when squeezed and by +11 meV when stretched, so its dE/d ln V is 0.54 eV and its dE/dP is −36.7 meV per GPa.", "A slope of under 1 eV in the volume is within the method's error, so even its sign is unsure.", "The remaining notes are on the crystal's structure and ground state.", "Its volume ends 6% smaller than in the measured structure from which it began. The calculation leaves out thermal and zero-point expansion."]}, "run_times": {"this_property": ["r²SCAN+rVV10 relaxation in a fixed cell, 9 runs (36 atoms, 120 k-points): from 10 s (2 steps) to 43 s (7 steps) on 16 vCPUs, summing to 3.2 min.", "r²SCAN+rVV10 single point with band energies, 3 runs (36 atoms, 36 k-points): from 9 s (bands at 52 k-points) to 17 s (bands at 82 k-points) on 16 vCPUs, summing to 37 s.", "Together these used 61 vCPU-minutes."]}}